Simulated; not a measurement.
{"formula": "YbCd", "space_group": "Pm-3m", "property": "plasma frequency and Fermi velocity", "method": {"name": "r²SCAN", "program": "The DFT code and BoltzTraP2 26.3.1", "known_error": "In our tests on 28 metals, its plasma frequencies missed the measured ones by 13% in the median and were mostly too high, most of all in the magnets Fe and FeSn, at 1.7 and 2.6 times the measured."}, "notes": ["BoltzTraP2 interpolated the bands from 146 irreducible k-points. The sums over the Fermi surface are at 300 K, without spin–orbit coupling. The plasma frequency is Drude's, unscreened. All electrons are taken to have one mean free path λ, which isn't calculated. Correlations that make electrons heavier are left out.", "The remaining notes are on the crystal's structure and ground state.", "r²SCAN binds trivalent Yb too weakly, by about 0.6 eV for each Yb atom beyond its usual error, and divalent YbCl₂ by 0.4, in our tests against measurement. It also puts Yb's filled 4f levels too high, which narrows the gap of a compound of divalent Yb or closes it."], "caution": "The crystal's structure or ground state is in some doubt; see the notes after the results.", "structure": {"cell": {"a": 3.743}, "sites": [["Yb", "1a", 0, 0, 0], ["Cd", "1b", 0.5, 0.5, 0.5]], "relaxed_in": "r²SCAN", "starting_structure": "a calculated one from the Materials Project"}, "values": {"plasma_frequency_eV": 4.52, "rms_fermi_velocity_1e5_m_per_s": 4.39, "resistivity_times_mean_free_path_1e-16_ohm_m2": 12.2}, "ground_state": {"method": "r²SCAN", "program": "dft", "energy_above_hull_meV_per_atom": 0, "magnetic_order": "none"}, "notes_on_the_results": {"notes": ["On their own k-mesh, these sums have 1.07 states per eV and atom at the Fermi level.", "The remaining notes are on the crystal's structure and ground state.", "Spin–orbit coupling takes the ground state's density of states at the Fermi level from 1.05 to 2.10 per eV per atom. So large a change may come from a sharp peak, and is then unreliable."]}, "run_times": {"this_property": ["r²SCAN single point with band energies, 3 runs (2 atoms, 864 k-points): from 4 s (bands at 60 k-points) to 7 s (bands at 320 k-points) on 4 vCPUs (AMD EPYC), summing to 16 s.", "BoltzTraP2, band interpolation and Boltzmann transport, 2 runs (2 atoms, 9 bands): 30 s (60 irreducible k-points) and 32 s (146 irreducible k-points) on 4 vCPUs (AMD EPYC).", "Together these used 5.2 vCPU-minutes."]}}